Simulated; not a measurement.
{"reaction": "[Zr(NMe2)4]2 → 2 Zr(NMe2)4", "what": "Splitting the dimer of tetrakis(dimethylamido)zirconium (TDMAZ), in the gas", "ligands": {"NMe2": "dimethylamido"}, "about": "Each species is calculated as one uncharged molecule in vacuum, in its lowest form found, whatever its form in a real solid, liquid or vapour. Molecules are chosen to fill series, and some have never been made.", "series": ["Splitting the dimer of M(NMe2)4, in the gas", "Splitting the dimer of ZrZ4, in the gas"], "method": {"program": "The DFT code, in Gaussian basis sets, with all electrons and scalar relativity (X2C).", "structures": "Shapes, conformers and spins were searched with the learned potential OrbMol-v2. The lowest few of each spin were then relaxed in PBE0-D3(BJ), which also gave the harmonic vibrations. That used x2c-TZVPPall on C and H, and the energies' basis on other atoms.", "energies": "Single points on those structures, each with a search for lower electronic states, in x2c-TZVPPall (quadruple zeta from K on) with added diffuse functions, and with no counterpoise correction. Open shells are unrestricted, and so is a singlet where that lowers it. Each species has the spin that is lowest in ωB97M-V, which is the main method. ωB97M(2) is a double hybrid.", "thermal_terms": "An ideal gas at 1 bar, of rigid rotors with PBE0-D3(BJ)'s unscaled harmonic vibrations. The entropy of modes under about 100 cm⁻¹ is damped by Grimme's formula. Only one conformer counts, so entropies and free energies of floppy molecules are rough. All the methods share these terms, and the spin–orbit shift.", "charges_and_bond_orders": "Intrinsic charges and spin populations come from the DFT code's own form of intrinsic atomic orbitals, and bond orders are Wiberg–Mayer indices in similar orbitals.", "spin_orbit_coupling": "Its shift is that of self-consistent two-component PBE0, in a triple-zeta basis with spin–orbit core potentials on heavy atoms. A light degenerate radical has its first-order lowering instead, and a free F, Cl or Br atom has its hydride's shift plus that lowering (an atom's from the DFT code's built-in PBE atom)."}, "check_against_measurements": "This reaction counts as unchecked, as the check had too few cases like it. On 20 measured enthalpies of splitting dimers (halides of Li, Na, K, Al, Ga, In, Sn and Fe, and Al2Me6), ωB97M-V is off by a mean of 5 kJ/mol (3.1%), and passes the marks that were set beforehand.", "check_of_the_search": "Of 139 random reactions that were searched again, with 2.5 times the effort and other random starts, 0 of 263 species and 2 of 32 saddles came out over 4 kJ/mol lower. The largest fall in a barrier was 41 kJ/mol (13%). The reaction enthalpies moved by a mean of 0.1 kJ/mol (0.04%). That leaves out 1 whose repeat hadn't ended.", "products_less_reactants": {"enthalpy_at_298_K_kJ_per_mol": {"ωB97M-V": 88.9, "PBE0-D3(BJ)": 73.4, "r²SCAN-D4": 66.3, "ωB97M(2)": 86.8}, "agreement": "The 4 values agree on its sign. They span 23 kJ/mol, or 25% of ωB97M-V's.", "its_parts_kJ_per_mol": {"ωB97M-V electronic energy": 98.4, "spin–orbit shift": 0.0, "PBE0-D3(BJ) zero-point energy": -17.1, "heating to 298 K": 7.7}, "PBE0-D3(BJ)_entropy_at_298_K_J_per_mol_K": 282, "ωB97M-V_Gibbs_energy_at_1_bar_kJ_per_mol": {"298 K": 5, "500 K": -47, "700 K": -95}, "D3(BJ)_dispersion's_part_of_PBE0's_value_kJ_per_mol": 82.8}, "ceilings_on_the_rate": {"method": "A rough ceiling, as no path was searched: the equilibrium constant, times the rate at which the two products would rejoin if every collision of hard spheres 5 Å across did so, and at most kT/h. A barrier to rejoining, a change of spin or the need to line up makes the real rate lower, perhaps by powers of ten. It's the forward rate alone, in the high-pressure limit, so a small molecule at a reactor's pressure can be far slower, and a surface far faster. The rates aren't checked against measurements, and an error of 10 kJ/mol changes one 8-fold at 300 °C. The methods share their entropies, whose error can be tenfold too, and isn't in the spread.", "200 °C": "In every method it's at the cap that kT/h sets, 10^13.0 per s, so the energies don't limit it.", "300 °C": "In every method it's at the cap that kT/h sets, 10^13.1 per s, so the energies don't limit it.", "400 °C": "In every method it's at the cap that kT/h sets, 10^13.1 per s, so the energies don't limit it."}, "species": [{"species": "[Zr(NMe2)4]2", "name": "tetrakis(dimethylamido)zirconium dimer", "formula": "C16H48N8Zr2", "spin": "singlet", "starts_relaxed": {"by the learned potential": 88, "by DFT, until clearly higher": 3}, "in_PBE0-D3(BJ)": {"bonds_to_the_centre": [{"ligand": "NMe2", "count": 2, "binds": "bridging", "distances_Å": {"Zr–N": [2.211, 2.433]}, "sum_of_those_bonds'_orders": 0.93, "ligand's_intrinsic_charge_e": -0.35}, {"ligand": "NMe2", "count": 4, "distances_Å": {"Zr–N": 2.056}, "bond_order": 0.97, "relaxed_force_constant_N_per_m": 254, "ligand's_intrinsic_charge_e": -0.32}, {"ligand": "NMe2", "count": 2, "distances_Å": {"Zr–N": 2.098}, "bond_order": 0.85, "relaxed_force_constant_N_per_m": 228, "ligand's_intrinsic_charge_e": -0.39}], "angles_degrees": {"N–Zr–N": [74, 88, 92, 93, 101, 116, 125, 163]}, "distance_between_the_centres_Å": 3.606, "bond_order_between_the_centres": 0.0, "centre's_charge_e": {"intrinsic": 1.39, "Bader": 2.42}, "dipole_moment_D": 0.11, "highest_filled_level_eV": -5.23, "orbital_gap_eV": 4.89, "zero_point_energy_kJ_per_mol": 1719.2, "entropy_at_298_K_J_per_mol_K": 967, "strongest_harmonic_infrared_bands_[cm⁻¹,km/mol]": [[984, 312], [2943, 622], [2964, 804], [2983, 298], [2996, 262]], "atoms_Å": "Zr 0.000 0.000 0.000; C -2.632 0.110 1.756; N -1.713 -0.826 1.128; C -1.060 -1.574 2.194; H -3.452 -0.422 2.260; H -3.082 0.770 1.015; H -2.123 0.723 2.510; H -0.298 -2.256 1.801; H -1.778 -2.184 2.751; H -0.565 -0.902 2.907; C -1.517 2.303 -1.405; N -0.452 1.338 -1.494; C 0.400 1.608 -2.622; H -2.095 2.349 -2.337; H -1.142 3.318 -1.206; H -2.220 2.046 -0.608; H -0.165 1.587 -3.566; H 1.193 0.861 -2.709; H 0.878 2.597 -2.554; C 2.864 0.154 -0.467; N 1.885 -0.820 -0.050; C 2.507 -1.973 0.532; H 2.387 1.091 -0.776; H 3.469 -0.200 -1.315; H 3.554 0.413 0.349; H 3.117 -2.531 -0.195; H 3.180 -1.695 1.360; H 1.767 -2.666 0.934; C 1.470 1.019 2.597; N 0.492 1.292 1.578; C -0.131 2.564 1.829; H 1.021 0.976 3.604; H 2.246 1.800 2.638; H 1.969 0.065 2.419; H -0.608 2.608 2.822; H 0.601 3.388 1.798; H -0.902 2.790 1.091; Zr -2.875 -2.094 -0.593; C -0.548 -1.687 -2.701; N -0.782 -1.913 -1.284; C -0.226 -3.218 -0.956; H 0.526 -1.588 -2.912; H -1.030 -0.767 -3.034; H -0.929 -2.520 -3.306; H -0.424 -3.493 0.086; H 0.861 -3.235 -1.089; H -0.654 -4.006 -1.591; C -5.330 -0.215 -0.335; N -4.130 -0.535 -1.063; C -4.063 0.194 -2.302; H -6.239 -0.473 -0.900; H -5.387 0.860 -0.106; H -5.371 -0.746 0.618; H -4.868 -0.092 -2.995; H -3.110 0.027 -2.811; H -4.150 1.276 -2.135; C -4.946 -3.593 0.789; N -3.523 -3.373 0.880; C -2.898 -4.339 1.736; H -5.399 -2.951 0.026; H -5.462 -3.388 1.739; H -5.180 -4.628 0.500; H -3.231 -4.250 2.781; H -3.127 -5.369 1.419; H -1.812 -4.232 1.731; C -3.298 -4.892 -1.983; N -3.323 -3.460 -2.121; C -3.658 -3.107 -3.475; H -2.548 -5.360 -2.643; H -4.267 -5.345 -2.247; H -3.063 -5.184 -0.958; H -2.954 -3.538 -4.206; H -4.660 -3.473 -3.754; H -3.658 -2.027 -3.624"}}, {"species": "Zr(NMe2)4", "name": "tetrakis(dimethylamido)zirconium (TDMAZ)", "formula": "C8H24N4Zr", "spin": "singlet", "starts_relaxed": {"by the learned potential": 32, "by DFT, until clearly higher": 2}, "in_PBE0-D3(BJ)": {"bonds_to_the_centre": [{"ligand": "NMe2", "count": 4, "distances_Å": {"Zr–N": 2.047}, "bond_order": 0.94, "relaxed_force_constant_N_per_m": 269, "ligand's_intrinsic_charge_e": -0.34}], "angles_degrees": {"N–Zr–N": [108, 109, 110, 111]}, "centre's_charge_e": {"intrinsic": 1.39, "Bader": 2.39}, "dipole_moment_D": 0.2, "highest_filled_level_eV": -5.68, "orbital_gap_eV": 5.37, "zero_point_energy_kJ_per_mol": 851.0, "entropy_at_298_K_J_per_mol_K": 625, "strongest_harmonic_infrared_bands_[cm⁻¹,km/mol]": [[541, 218], [984, 569], [1287, 212], [2960, 1021], [2992, 412]], "atoms_Å": "Zr 0.000 0.000 0.000; C -2.975 0.766 -0.880; N -1.595 0.504 -1.180; C -1.305 0.581 -2.590; H -3.282 1.771 -1.206; H -3.647 0.049 -1.376; H -3.153 0.695 0.195; H -1.902 -0.133 -3.176; H -0.250 0.349 -2.787; H -1.496 1.584 -3.000; C 2.268 -2.052 -0.642; N 0.865 -1.734 -0.676; C 0.091 -2.760 -1.329; H 2.686 -2.181 -1.652; H 2.837 -1.256 -0.154; H 2.462 -2.985 -0.092; H -0.968 -2.485 -1.364; H 0.164 -3.724 -0.803; H 0.422 -2.931 -2.364; C 2.409 1.508 1.038; N 1.392 1.513 0.017; C 1.496 2.656 -0.850; H 2.286 0.649 1.708; H 2.371 2.412 1.664; H 3.422 1.449 0.613; H 0.708 2.642 -1.607; H 1.401 3.602 -0.295; H 2.463 2.687 -1.374; C -1.067 0.834 2.648; N -0.641 -0.333 1.916; C -0.687 -1.531 2.709; H -0.995 1.735 2.028; H -2.113 0.753 2.982; H -0.451 1.009 3.543; H -0.350 -2.388 2.124; H -0.043 -1.458 3.599; H -1.704 -1.745 3.067"}}], "notes_on_the_results": {"remarks": ["The dimer is bridged by 2 NMe2."]}, "run_times": ["search over shapes, conformers and spins, with the learned potential OrbMol-v2, 2 runs (37 to 74 atoms): 387 to 2,145 s each on 4 vCPUs (AMD EPYC).", "PBE0-D3(BJ) relaxations and vibrations, in the DFT code (74 atoms): 254 s on one H200.", "single points in four functionals, with PBE0's charges and bond orders, in the DFT code (74 atoms): 77 s on one H200.", "PBE0-D3(BJ) relaxations and vibrations, in the DFT code (37 atoms): 526 s on 16 vCPUs (AMD EPYC).", "single points in four functionals, with PBE0's charges and bond orders, in the DFT code (37 atoms): 180 s on 16 vCPUs (AMD EPYC).", "PBE0 single points without and with spin–orbit coupling, in the DFT code (74 atoms): 41 s on 32 vCPUs (AMD EPYC).", "PBE0 single points without and with spin–orbit coupling, in the DFT code (37 atoms): 14 s on 16 vCPUs (AMD EPYC)."]}